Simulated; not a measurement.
{"material": "TiN(001) on Al-ended Nb₂AlC(0001) (211 MAX structure)", "family": "metal films on conducting carbides and nitrides", "design": {"metal": "TiN(001)", "substrate": "Nb2AlC(0001):Al"}, "interface": "TiN(001) on Al-ended Nb₂AlC(0001) (211 MAX structure)", "metal_structure": "rock salt", "model": "A clean film on a clean face, at 0 K. It is strained to a common cell with at least six of its atoms to a layer, and never to a smaller one or a multiple of that, even where the two lattices match, so it usually meets the face at many different sites. The work of adhesion is the work to part them, or twice the metal's surface energy if that is less. The contact angle follows from it by the Young–Dupré equation.", "method": "r²SCAN+rVV10 with PAW at 450 eV, in the DFT code. The learned potential PET-MAD searched for the face's reconstruction and the film's placing, and DFT relaxed the lowest that it found, with the ceramic's lower half held and the film's outer layers rigid. There is no dipole correction. Each material's crystal and surface energy, and an insulator's band edges, were calculated once beforehand, and aren't among this design's timed runs.", "check_against_measurements": {"summary": "The work of adhesion was compared with published wetting, mostly read at second hand (Samsonov 1980, Xiao 1996, Nicholas 1998, Frage 2002, and others). Nearly all is of liquid drops, whose works were divided by 0.78, the median ratio of the liquids' measured tensions to the calculated surface energies. Only six pairs on these crystals were scored, too few for a verdict. Changes between Ag, Cu, Co and Ni on TiN were 0.89 J/m² off, against 1.68 for predicting none. The one change of substrate was 2.7 J/m² off, against a single doubtful angle for Co on ZrN, so the least change is supported only for a change of metal. On TiN and TiC, Ag, Cu, Co and Sn came out 0.5 to 1.2 J/m² too high. Pairs that reacted in the laboratory or were disputed were left out, though some are allowed here, such as Co on TiC. The angle was not scored, and the height is unchecked. Those six are all on the rock salt structure. Two that were found later, Cu on Mo₂C and Ag on Ti₂SnC, were missed by 0.1 and 0.2 J/m². The second was calculated to wet fully, so its value is just twice silver's surface energy. The other structures are unchecked, as are films of Sb, Bi and compounds.", "properties": {"work of adhesion": {"bar": "missed, with an error in a change of 1.30 J/m² where at most 0.45 was allowed, on 4 independent changes where 8 were needed", "least_change_taken_as_resolved": "1.5 J/m²"}}}, "warnings": ["This face's ending names its highest atoms, or an ionic crystal's highest cation, which needn't make up its whole outer plane.", "The film is perfectly ordered, and none of its elements is let gather at a face. Its contact angle is only formal."], "work_of_adhesion_J_per_m2": 1.81, "work_to_part_J_per_m2": 1.81, "work_to_part_before_sides_relax_J_per_m2": 2.27, "work_to_part_by_PET_MAD_J_per_m2": 0.94, "given_back_as_sides_relax_J_per_m2": {"film": 0.23, "ceramic": 0.24}, "contact_angle_degrees": 89, "metal_surface_energy_J_per_m2": 1.78, "ceramic_surface_energy_mean_of_both_faces_J_per_m2": 2.66, "first_layer_above_highest_ceramic_atom_angstrom": 2.11, "first_layer_to_nearest_ceramic_atom": {"N–Nb": {"least_angstrom": 4.5, "mean_angstrom": 4.68, "film_atoms": 11, "film_atoms_near_the_least": 11, "near_means_within_angstrom": 0.35}, "N–C": {"least_angstrom": 5.6, "mean_angstrom": 5.87, "film_atoms": 11, "film_atoms_near_the_least": 10, "near_means_within_angstrom": 0.35}, "N–Al": {"least_angstrom": 1.99, "mean_angstrom": 2.44, "film_atoms": 11, "film_atoms_near_the_least": 6, "near_means_within_angstrom": 0.35}, "Ti–Nb": {"least_angstrom": 4.38, "mean_angstrom": 4.74, "film_atoms": 11, "film_atoms_near_the_least": 6, "near_means_within_angstrom": 0.35}, "Ti–C": {"least_angstrom": 5.84, "mean_angstrom": 5.96, "film_atoms": 11, "film_atoms_near_the_least": 11, "near_means_within_angstrom": 0.35}, "Ti–Al": {"least_angstrom": 2.68, "mean_angstrom": 2.81, "film_atoms": 11, "film_atoms_near_the_least": 11, "near_means_within_angstrom": 0.35}}, "in_the_top_angstrom_of_a_cell_of_the_bare_face": "1 Al", "area_angstrom2": 99.8, "film_principal_strains": [0.0373, -0.02], "angle_as_laid_between_film_shortest_in_plane_bond_and_face_shortest_repeat_degrees": 3.2, "k_mesh": [3, 3, 1], "crystals": ["Nb₂AlC is indexed in P63/mmc, with a = 3.099 Å, c = 13.924 Å, as DFT relaxed it. It started from the Materials Project's entry mp-996162, which PET-MAD relaxed first."], "structure_relaxed_by_PET_MAD": {"cell_angstrom": [[4.648, 8.051, 0.0], [-10.846, 2.684, 0.0], [0.0, 0.0, 31.393]], "elements": ["Nb", "Nb", "Nb", "Nb", "Nb", "Nb", "Nb", "Nb", "Nb", "Nb", "Nb", "Nb", "C", "C", "C", "C", "C", "C", "C", "C", "C", "C", "C", "C", "Nb", "Nb", "Nb", "Nb", "Nb", "Nb", "Nb", "Nb", "Nb", "Nb", "Nb", "Nb", "Al", "Al", "Al", "Al", "Al", "Al", "Al", "Al", "Al", "Al", "Al", "Al", "Nb", "Nb", "Nb", "Nb", "Nb", "Nb", "Nb", "Nb", "Nb", "Nb", "Nb", "Nb", "C", "C", "C", "C", "C", "C", "C", "C", "C", "C", "C", "C", "Nb", "Nb", "Nb", "Nb", "Nb", "Nb", "Nb", "Nb", "Nb", "Nb", "Nb", "Nb", "Al", "Al", "Al", "Al", "Al", "Al", "Al", "Al", "Al", "Al", "Al", "Al", "Ti", "Ti", "Ti", "Ti", "Ti", "Ti", "Ti", "Ti", "Ti", "Ti", "Ti", "N", "N", "N", "N", "N", "N", "N", "N", "N", "N", "N", "Ti", "Ti", "Ti", "Ti", "Ti", "Ti", "Ti", "Ti", "Ti", "Ti", "Ti", "N", "N", "N", "N", "N", "N", "N", "N", "N", "N", "N", "Ti", "Ti", "Ti", "Ti", "Ti", "Ti", "Ti", "Ti", "Ti", "Ti", "Ti", "N", "N", "N", "N", "N", "N", "N", "N", "N", "N", "N", "Ti", "Ti", "Ti", "Ti", "Ti", "Ti", "Ti", "Ti", "Ti", "Ti", "Ti", "N", "N", "N", "N", "N", "N", "N", "N", "N", "N", "N"], "positions_angstrom": [[-7.746, 4.475, 5.5], [-4.647, 4.475, 5.5], [-6.196, 7.158, 5.5], [0.001, 1.791, 5.5], [-1.548, 4.475, 5.5], [-3.098, 7.158, 5.5], [-4.647, 9.842, 5.5], [1.551, 4.475, 5.5], [0.001, 7.158, 5.5], [-6.196, 1.791, 5.5], [3.1, 7.158, 5.5], [-3.098, 1.791, 5.5], [-7.746, 2.686, 6.677], [-4.647, 2.686, 6.677], [-6.197, 5.369, 6.677], [0.001, 0.002, 6.677], [-1.548, 2.686, 6.677], [-3.098, 5.369, 6.677], [-4.647, 8.053, 6.677], [1.55, 2.686, 6.677], [0.001, 5.369, 6.677], [-1.548, 8.053, 6.677], [3.1, 5.369, 6.677], [1.55, 8.053, 6.677], [-6.198, 3.58, 7.939], [-3.098, 3.58, 7.939], [-4.648, 6.264, 7.939], [-9.296, 3.58, 7.939], [0.0, 3.58, 7.939], [-1.549, 6.264, 7.939], [-3.098, 8.948, 7.939], [-7.747, 6.264, 7.939], [1.55, 6.264, 7.939], [0.0, 8.948, 7.939], [-6.198, 8.948, 7.939], [-1.549, 0.896, 7.939], [-7.747, 4.473, 10.19], [-4.648, 4.473, 10.19], [-6.198, 7.157, 10.19], [0.0, 1.789, 10.19], [-1.55, 4.473, 10.19], [-3.099, 7.157, 10.19], [-4.648, 9.84, 10.19], [1.55, 4.473, 10.19], [0.0, 7.157, 10.19], [-6.198, 1.789, 10.19], [3.099, 7.157, 10.19], [-3.099, 1.789, 10.19], [-6.164, 3.559, 12.445], [-3.115, 3.559, 12.484], [-4.639, 6.229, 12.426], [-9.3, 3.59, 12.404], [-0.022, 3.602, 12.438], [-1.551, 6.267, 12.464], [-3.067, 8.927, 12.42], [-7.734, 6.269, 12.422], [1.537, 6.291, 12.466], [0.006, 8.949, 12.506], [-6.214, 8.944, 12.406], [-1.586, 0.906, 12.46], [-7.73, 2.674, 13.635], [-4.629, 2.67, 13.789], [-6.167, 5.346, 13.679], [-6.23, 10.736, 13.645], [-1.583, 2.678, 13.727], [-3.126, 5.339, 13.721], [-4.652, 8.014, 13.617], [-9.296, 5.391, 13.647], [-0.007, 5.408, 13.719], [-1.54, 8.052, 13.756], [-7.733, 8.081, 13.68], [1.55, 8.069, 13.761], [-7.747, 4.461, 14.853], [-4.668, 4.455, 15.03], [-6.19, 7.145, 14.89], [0.014, 1.793, 14.865], [-1.541, 4.481, 14.928], [-3.128, 7.14, 14.904], [-4.654, 9.804, 14.782], [1.572, 4.481, 14.88], [0.013, 7.178, 15.025], [-6.233, 1.814, 14.976], [3.117, 7.171, 14.974], [-3.086, 1.779, 15.101], [-6.744, 3.707, 17.412], [-2.699, 3.587, 17.42], [-4.79, 6.041, 17.391], [-9.287, 3.416, 16.85], [0.134, 3.72, 16.991], [-1.649, 6.286, 17.1], [-3.318, 8.856, 17.048], [-7.783, 6.301, 16.99], [1.672, 7.352, 17.432], [-0.347, 9.384, 17.43], [-6.05, 8.885, 17.067], [-0.928, 1.2, 17.461], [-9.148, 7.912, 19.628], [-0.424, 7.436, 19.576], [-2.658, 5.625, 19.603], [-4.756, 7.88, 19.57], [-6.899, 9.92, 19.574], [-9.04, 12.154, 19.51], [-2.495, 9.71, 19.58], [-4.625, 11.909, 19.607], [-11.404, 6.051, 19.616], [-0.232, 11.715, 19.536], [-6.999, 5.844, 19.598], [-11.301, 8.096, 19.618], [-2.577, 7.665, 19.645], [-4.818, 5.775, 19.42], [-6.982, 7.887, 19.608], [-9.094, 10.016, 19.426], [-0.333, 9.575, 19.428], [-4.698, 9.883, 19.678], [-6.844, 12.009, 19.496], [-2.738, 3.522, 19.429], [-2.399, 11.796, 19.459], [-9.209, 5.897, 19.626], [-9.203, 5.915, 21.697], [-11.339, 8.122, 21.69], [-2.747, 3.484, 21.622], [-4.84, 5.701, 21.625], [-6.946, 7.885, 21.687], [-9.078, 10.088, 21.616], [-2.578, 7.652, 21.692], [-4.702, 9.845, 21.701], [-6.853, 12.024, 21.645], [-0.316, 9.598, 21.612], [-2.411, 11.794, 21.64], [-9.14, 8.001, 21.652], [-0.399, 7.52, 21.654], [-2.662, 5.566, 21.665], [-4.766, 7.771, 21.66], [-6.894, 9.958, 21.66], [-9.006, 12.15, 21.63], [-2.502, 9.726, 21.664], [-4.628, 11.907, 21.674], [-11.401, 6.042, 21.676], [-0.255, 11.674, 21.625], [-7.015, 5.809, 21.668], [-9.135, 8.007, 23.78], [-0.402, 7.519, 23.78], [-2.656, 5.567, 23.78], [-4.768, 7.763, 23.78], [-6.881, 9.959, 23.78], [-8.994, 12.155, 23.78], [-2.515, 9.715, 23.78], [-4.628, 11.911, 23.78], [-11.389, 6.055, 23.78], [-0.261, 11.667, 23.78], [-7.022, 5.811, 23.78], [-11.318, 8.129, 23.78], [-2.585, 7.641, 23.78], [-4.839, 5.689, 23.78], [-6.952, 7.885, 23.78], [-9.065, 10.081, 23.78], [-0.331, 9.593, 23.78], [-4.698, 9.837, 23.78], [-6.811, 12.033, 23.78], [-2.726, 3.493, 23.78], [-2.444, 11.789, 23.78], [-9.206, 5.933, 23.78], [-9.206, 5.933, 25.892], [-11.318, 8.129, 25.892], [-2.726, 3.493, 25.892], [-4.839, 5.689, 25.892], [-6.952, 7.885, 25.892], [-9.065, 10.081, 25.892], [-2.585, 7.641, 25.892], [-4.698, 9.837, 25.892], [-6.811, 12.033, 25.892], [-0.331, 9.593, 25.892], [-2.444, 11.789, 25.892], [-9.135, 8.007, 25.892], [-0.402, 7.519, 25.892], [-2.656, 5.567, 25.892], [-4.768, 7.763, 25.892], [-6.881, 9.959, 25.892], [-8.994, 12.155, 25.892], [-2.515, 9.715, 25.892], [-4.628, 11.911, 25.892], [-11.389, 6.055, 25.892], [-0.261, 11.667, 25.892], [-7.022, 5.811, 25.892]]}, "structure_relaxed_by_DFT": {"cell_angstrom": [[4.648, 8.051, 0.0], [-10.846, 2.684, 0.0], [0.0, 0.0, 31.393]], "elements": ["Nb", "Nb", "Nb", "Nb", "Nb", "Nb", "Nb", "Nb", "Nb", "Nb", "Nb", "Nb", "C", "C", "C", "C", "C", "C", "C", "C", "C", "C", "C", "C", "Nb", "Nb", "Nb", "Nb", "Nb", "Nb", "Nb", "Nb", "Nb", "Nb", "Nb", "Nb", "Al", "Al", "Al", "Al", "Al", "Al", "Al", "Al", "Al", "Al", "Al", "Al", "Nb", "Nb", "Nb", "Nb", "Nb", "Nb", "Nb", "Nb", "Nb", "Nb", "Nb", "Nb", "C", "C", "C", "C", "C", "C", "C", "C", "C", "C", "C", "C", "Nb", "Nb", "Nb", "Nb", "Nb", "Nb", "Nb", "Nb", "Nb", "Nb", "Nb", "Nb", "Al", "Al", "Al", "Al", "Al", "Al", "Al", "Al", "Al", "Al", "Al", "Al", "Ti", "Ti", "Ti", "Ti", "Ti", "Ti", "Ti", "Ti", "Ti", "Ti", "Ti", "N", "N", "N", "N", "N", "N", "N", "N", "N", "N", "N", "Ti", "Ti", "Ti", "Ti", "Ti", "Ti", "Ti", "Ti", "Ti", "Ti", "Ti", "N", "N", "N", "N", "N", "N", "N", "N", "N", "N", "N", "Ti", "Ti", "Ti", "Ti", "Ti", "Ti", "Ti", "Ti", "Ti", "Ti", "Ti", "N", "N", "N", "N", "N", "N", "N", "N", "N", "N", "N", "Ti", "Ti", "Ti", "Ti", "Ti", "Ti", "Ti", "Ti", "Ti", "Ti", "Ti", "N", "N", "N", "N", "N", "N", "N", "N", "N", "N", "N"], "positions_angstrom": [[-7.746, 4.475, 5.5], [-4.647, 4.475, 5.5], [-6.196, 7.158, 5.5], [0.001, 1.791, 5.5], [-1.548, 4.475, 5.5], [-3.098, 7.158, 5.5], [-4.647, 9.842, 5.5], [1.551, 4.475, 5.5], [0.001, 7.158, 5.5], [-6.196, 1.791, 5.5], [3.1, 7.158, 5.5], [-3.098, 1.791, 5.5], [-7.746, 2.686, 6.677], [-4.647, 2.686, 6.677], [-6.197, 5.369, 6.677], [0.001, 0.002, 6.677], [-1.548, 2.686, 6.677], [-3.098, 5.369, 6.677], [-4.647, 8.053, 6.677], [1.55, 2.686, 6.677], [0.001, 5.369, 6.677], [-1.548, 8.053, 6.677], [3.1, 5.369, 6.677], [1.55, 8.053, 6.677], [-6.198, 3.58, 7.939], [-3.098, 3.58, 7.939], [-4.648, 6.264, 7.939], [-9.296, 3.58, 7.939], [0.0, 3.58, 7.939], [-1.549, 6.264, 7.939], [-3.098, 8.948, 7.939], [-7.747, 6.264, 7.939], [1.55, 6.264, 7.939], [0.0, 8.948, 7.939], [-6.198, 8.948, 7.939], [-1.549, 0.896, 7.939], [-7.747, 4.473, 10.19], [-4.648, 4.473, 10.19], [-6.198, 7.157, 10.19], [0.0, 1.789, 10.19], [-1.55, 4.473, 10.19], [-3.099, 7.157, 10.19], [-4.648, 9.84, 10.19], [1.55, 4.473, 10.19], [0.0, 7.157, 10.19], [-6.198, 1.789, 10.19], [3.099, 7.157, 10.19], [-3.099, 1.789, 10.19], [-6.167, 3.562, 12.437], [-3.118, 3.553, 12.47], [-4.637, 6.223, 12.409], [-9.297, 3.587, 12.388], [-0.013, 3.596, 12.426], [-1.55, 6.26, 12.442], [-3.077, 8.927, 12.396], [-7.735, 6.269, 12.412], [1.546, 6.284, 12.456], [0.011, 8.942, 12.487], [-6.201, 8.941, 12.39], [-1.574, 0.902, 12.445], [-7.742, 2.677, 13.616], [-4.633, 2.652, 13.762], [-6.17, 5.34, 13.671], [-6.209, 10.739, 13.629], [-1.571, 2.672, 13.705], [-3.122, 5.333, 13.696], [-4.648, 8.02, 13.597], [-9.296, 5.397, 13.642], [-0.002, 5.396, 13.696], [-1.547, 8.047, 13.708], [-7.728, 8.067, 13.662], [1.556, 8.056, 13.744], [-7.75, 4.459, 14.841], [-4.661, 4.423, 15.04], [-6.182, 7.138, 14.87], [0.014, 1.792, 14.856], [-1.548, 4.47, 14.906], [-3.125, 7.133, 14.873], [-4.651, 9.806, 14.788], [1.568, 4.497, 14.885], [-0.0, 7.176, 15.01], [-6.237, 1.791, 14.936], [3.134, 7.165, 14.947], [-3.079, 1.754, 15.116], [-6.704, 3.793, 17.31], [-2.72, 3.651, 17.328], [-4.762, 6.114, 17.275], [-9.286, 3.362, 16.895], [0.147, 3.734, 16.997], [-1.676, 6.266, 17.057], [-3.323, 8.829, 17.02], [-7.789, 6.32, 16.992], [1.676, 7.307, 17.319], [-0.325, 9.437, 17.316], [-6.043, 8.85, 17.041], [-0.94, 1.252, 17.375], [-9.157, 7.929, 19.522], [-0.484, 7.448, 19.505], [-2.635, 5.63, 19.552], [-4.732, 7.852, 19.521], [-6.812, 9.925, 19.515], [-9.035, 12.179, 19.477], [-2.562, 9.732, 19.528], [-4.615, 11.932, 19.538], [-11.377, 6.086, 19.566], [-0.249, 11.778, 19.493], [-7.05, 5.876, 19.555], [-11.308, 8.117, 19.528], [-2.583, 7.677, 19.553], [-4.833, 5.773, 19.334], [-6.979, 7.905, 19.526], [-9.096, 10.052, 19.302], [-0.336, 9.606, 19.299], [-4.695, 9.883, 19.59], [-6.852, 12.036, 19.401], [-2.743, 3.531, 19.341], [-2.41, 11.825, 19.376], [-9.208, 5.914, 19.553], [-9.202, 5.942, 21.613], [-11.342, 8.139, 21.602], [-2.758, 3.5, 21.54], [-4.832, 5.718, 21.553], [-6.947, 7.904, 21.6], [-9.084, 10.096, 21.513], [-2.574, 7.674, 21.602], [-4.709, 9.868, 21.607], [-6.864, 12.045, 21.546], [-0.302, 9.615, 21.506], [-2.41, 11.816, 21.561], [-9.144, 8.023, 21.56], [-0.408, 7.538, 21.562], [-2.657, 5.585, 21.593], [-4.766, 7.791, 21.587], [-6.89, 9.976, 21.57], [-9.003, 12.163, 21.557], [-2.511, 9.744, 21.577], [-4.635, 11.927, 21.592], [-11.397, 6.062, 21.607], [-0.266, 11.688, 21.558], [-7.022, 5.832, 21.601], [-9.139, 8.023, 23.697], [-0.406, 7.535, 23.697], [-2.66, 5.583, 23.697], [-4.773, 7.779, 23.697], [-6.886, 9.975, 23.697], [-8.998, 12.171, 23.697], [-2.519, 9.731, 23.697], [-4.632, 11.927, 23.697], [-11.393, 6.071, 23.697], [-0.265, 11.683, 23.697], [-7.026, 5.827, 23.697], [-11.323, 8.145, 23.698], [-2.589, 7.657, 23.698], [-4.843, 5.705, 23.698], [-6.956, 7.901, 23.698], [-9.069, 10.097, 23.698], [-0.335, 9.609, 23.698], [-4.702, 9.853, 23.698], [-6.815, 12.049, 23.698], [-2.73, 3.51, 23.698], [-2.448, 11.805, 23.698], [-9.21, 5.949, 23.698], [-9.21, 5.949, 25.81], [-11.323, 8.145, 25.81], [-2.73, 3.51, 25.81], [-4.843, 5.705, 25.81], [-6.956, 7.901, 25.81], [-9.069, 10.097, 25.81], [-2.589, 7.657, 25.81], [-4.702, 9.853, 25.81], [-6.815, 12.049, 25.81], [-0.335, 9.609, 25.81], [-2.448, 11.805, 25.81], [-9.139, 8.023, 25.81], [-0.406, 7.535, 25.81], [-2.66, 5.583, 25.81], [-4.773, 7.779, 25.81], [-6.886, 9.975, 25.81], [-8.998, 12.171, 25.81], [-2.519, 9.731, 25.81], [-4.632, 11.927, 25.81], [-11.393, 6.071, 25.81], [-0.265, 11.683, 25.81], [-7.026, 5.827, 25.81]]}, "notes_on_the_results": {"warnings": ["The ceramic's top, from which the height is taken, is at its highest Al, and 0.25 Å above the bare face's. Of the atoms in its outer 1 Å, 6 of 12 Al have risen by 0.15 to 0.25 Å and 4 of 12 Al have sunk by 0.11 to 0.23 Å. The rest have kept their heights within 0.1 Å."]}, "run_times": ["search of a film's placings with PET-MAD (184 atoms): 96 s on 16 vCPUs (AMD EPYC).", "r²SCAN+rVV10 relaxation of a slab, 5 runs (88 to 184 atoms): 34 to 1,006 s each on 16 vCPUs (AMD EPYC, Intel Xeon)."]}